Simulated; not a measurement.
{"formula": "Ra2FeSbO6", "space_group": "Fm-3m", "property": "band gap", "method": {"name": "HSE06, without phonons or spin–orbit coupling, but for the values that name the coupling", "program": "dft", "known_error": "In our tests on 44 magnetic insulators of 3d metals, HSE06 missed the measured gap, mostly an edge of absorption, by 0.7 eV on average, and was usually too wide."}, "notes": ["Whether the gap is direct is judged in the zone of the magnetic cell, which is twice as large as the crystal's primitive cell and folds its bands.", "Excitations within a partly filled d shell can absorb light far below this gap.", "That is with the moments along c, and is only an estimate, since a magnet's band edges may be other states in the two methods.", "The remaining notes are on the crystal's structure and ground state.", "Nearly all the compounds of Ra from which the hull is built are copies of like elements' compounds, so a missing competing phase is likelier than usual.", "r²SCAN+U can choose the wrong magnetic order, or give one to a crystal that really has none."], "values": {"band_gap_eV": 3.2, "gap_type": "indirect", "least_direct_gap_eV": 3.33, "band_gap_with_spin_orbit_eV": 3.2, "sizes_of_the_largest_moments_within_atomic_spheres_μB": {"Fe": 4.08}}, "structure": {"cell": {"a": 8.227}, "sites": [["Ra", "8c", 0.25, 0.25, 0.25], ["Fe", "4a", 0, 0, 0], ["Sb", "4b", 0.5, 0.5, 0.5], ["O", "24e", 0.2539, 0, 0]], "relaxed_in": "r²SCAN+U (U = 2.5 eV on Fe)", "starting_structure": "a guess, made by putting other elements into another crystal's structure, with its cell estimated from like compounds, by learned potentials and a fit to DFT's volumes"}, "ground_state": {"method": "r²SCAN+U", "program": "dft", "energy_above_hull_meV_per_atom": 0, "band_gap_eV": 2.12, "band_gap_with_spin_orbit_eV": 2.12, "magnetic_order": "antiferromagnetic"}, "notes_on_the_results": {"notes": ["Spin–orbit coupling doesn't change the gap in r²SCAN+U on this structure, and so is taken not to change HSE06's."]}, "run_times": {"this_property": ["HSE06 single point with band energies (20 atoms, 3×3×3 k-mesh, bands at 9 k-points, spin-polarised): 37 s on 32 vCPUs (Intel Xeon)."]}}